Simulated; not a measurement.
{"material": "amorphous SiO₂/largely crystalline HfO₂ with an oxide layer of 75% Sr and 25% Te", "family": "dipole layers between amorphous silica and largely crystalline hafnia", "design": {"dopant": "Te", "codopant": "Sr", "share": 75}, "added_cations_1e14_per_cm2": {"Sr": 5.44, "Te": 1.81}, "method": "Learned potentials made this structure. NEP89 quenched the two films, and PET-MAD relaxed them, and then, with every mass set to 25 u, melted the middle of the stack at 5000 K, held it at 3200 K for 4.5 ps, cooled it to 1400 K in 9 ps and then to 100 K, and relaxed it. r²SCAN at 500 eV (PAW, Γ point, dipole correction) then relaxed it for up to 12 steps, towards 0.12 eV/Å. Atoms tagged 0 stayed where the potentials put them, and those tagged 2 moved as one body. The undoped stacks' and crystalline oxides' values were calculated beforehand in the DFT code, with the same PAW files. A threshold shift is the vacuum step of a blank, which is the same stack with a layer of HfO₂, less this stack's.", "check_against_measurements": "This method missed its check: for six elements, differences between mean shifts were 0.32 V off, where 0.25 was allowed and predicting no change gives 0.44. That supports a large change's direction, and not its size. The other quantities are unchecked. Measured with Sr alone, in other stacks: the most negative of five caps of unknown dose (Kirsch et al., Applied Physics Letters, 2008), whose shifts were 0.25 to 0.6 V in size (Sivasubramani et al., VLSI Symposium 2007). No measured shift was compared for Te.", "limits": "There is no silicon channel, gate metal or fixed charge, and the layer was put at the interface by hand. The potentials have no explicit long-range electrostatics. PET-MAD's energies favour large dipoles more than r²SCAN's do, so it probably exaggerates differences between layers. The slab's free faces can set its gap. The melt's height is fixed by an assumed volume for each oxide, which the added thickness mostly repeats.", "note": "This is one small glass. Its step scatters from glass to glass by 0.6 to 1.2 V, depending on the layer, so only the mean of many is a prediction. A state's shares are as the DFT code divides it among the atoms, and another division would give other shares.", "zero_of_the_shifts": "The blank only adds HfO₂ to HfO₂, which should shift nothing, yet its vacuum step lies 0.26 ± 0.05 V from that of the stack with no layer, for an unknown cause. So the zero of these shifts is unsure by about that much, and those from the blank were mostly more negative than the measured ones.", "threshold_shift_of_all_cells_V": {"mean": -1.175, "standard_error": 0.09, "cells": 128, "mean_from_the_stack_with_no_layer": -0.911}, "r2SCAN": {"vacuum_step_hafnia_less_silica_eV": -1.151, "slab_gap_eV": 3.613, "highest_filled_state_shares": {"Si": 0.01, "O": 0.78, "Hf": 0.03, "Sr": 0.01, "Te": 0.17}, "lowest_empty_state_shares": {"Si": 0.02, "O": 0.47, "Hf": 0.07, "Sr": 0.06, "Te": 0.38}, "threshold_shift_V": -0.941, "largest_force_left_eV_per_angstrom": 0.097, "dopants": {"Sr": {"effective_coordination_number": 5.3, "oxygen_bond_angstrom": 2.514, "share_of_its_oxygens_on_Si": 0.32, "share_of_its_oxygens_on_Hf": 0.68}, "Te": {"effective_coordination_number": 3.48, "oxygen_bond_angstrom": 1.934, "share_of_its_oxygens_on_Si": 0.0, "share_of_its_oxygens_on_Hf": 0.86}}, "Si_O_Si_bridges": 45, "oxygens_on_one_Si": 6, "O_O_bonds": 0}, "structure_from_the_learned_potentials": {"cell_angstrom": [10.5, 10.5, 29.0], "elements": "Si O Si Si Si O O O O Si O O Si O O O O O Si O O Si O O Si Si O Si O Si O O O O Si O O Si O Si O O O Si Si O Si Si Si O Si O O O Si O O O O O O O O Si O O O O O Si O O O Hf Hf Hf Hf Hf Hf O Hf O Hf O O O O O Hf Hf O O O O Hf O O O Hf O O O O O Hf O O O O Hf Hf Hf Hf O O O O O O O O Hf O Hf O O O Hf O O O O Hf O O O O Hf O Hf O O Hf O O O Sr O O Sr O Sr O Te Sr Sr Te O O O Sr O", "tags": "111101100011101111100011001001100010010001111001001111000110010000110111121221211111212122211222211112121211212212112211112112211122112222221222111111111111111111", "positions_angstrom": [[9.647, 8.15, 11.588], [0.396, 9.163, 11.883], [6.718, 8.055, 11.702], [2.29, 7.276, 9.353], [8.864, 7.868, 6.213], [7.982, 1.955, 12.103], [1.562, 6.158, 10.333], [5.533, 2.681, 6.55], [7.373, 4.471, 5.91], [2.384, 2.802, 8.766], [3.055, 9.717, 12.542], [8.763, 3.519, 10.214], [5.502, 5.159, 11.685], [10.433, 10.126, 8.441], [4.707, 10.297, 10.396], [8.76, 1.021, 9.699], [9.403, 8.113, 9.994], [3.679, 2.01, 9.576], [8.1, 7.487, 9.261], [9.747, 3.645, 5.262], [7.304, 3.575, 8.354], [9.928, 2.061, 5.642], [8.202, 8.452, 12.312], [2.057, 7.278, 12.655], [4.35, 5.27, 8.67], [6.373, 3.944, 7.061], [2.511, 8.54, 10.356], [0.784, 9.171, 7.429], [3.167, 4.187, 8.551], [1.11, 6.039, 11.937], [1.184, 4.691, 12.728], [6.188, 0.344, 5.532], [8.029, 0.079, 7.377], [1.421, 7.861, 8.115], [7.433, 3.089, 13.17], [2.064, 2.247, 7.303], [4.922, 0.519, 7.884], [4.971, 1.603, 14.241], [10.311, 8.581, 6.292], [8.949, 4.845, 6.043], [3.718, 6.763, 8.75], [8.48, 3.814, 14.126], [0.546, 9.729, 14.777], [8.528, 4.472, 8.93], [4.984, 1.076, 9.419], [1.906, 10.106, 6.746], [2.13, 1.106, 6.169], [7.892, 2.13, 10.485], [5.07, 1.144, 6.384], [5.334, 5.141, 7.402], [4.55, 10.151, 11.976], [5.65, 9.045, 12.445], [6.334, 1.809, 9.99], [8.065, 5.899, 9.529], [7.746, 10.481, 5.771], [3.649, 1.097, 5.586], [9.071, 6.394, 5.538], [5.198, 5.052, 10.074], [4.161, 5.025, 12.524], [9.815, 1.931, 7.271], [0.899, 1.515, 5.171], [4.764, 1.074, 12.685], [9.45, 4.824, 7.6], [9.256, 0.728, 8.209], [8.181, 7.773, 7.698], [7.981, 8.925, 5.331], [6.213, 6.59, 12.131], [6.583, 4.045, 12.147], [8.751, 1.072, 5.054], [1.967, 8.721, 11.863], [6.831, 8.131, 10.077], [1.306, 2.852, 9.893], [3.28, 3.553, 18.148], [7.049, 9.07, 23.517], [3.244, 3.703, 16.087], [8.799, 6.486, 22.418], [5.296, 1.234, 22.415], [3.569, 4.774, 19.813], [5.297, 6.483, 22.419], [0.138, 6.469, 18.433], [6.92, 4.841, 19.921], [8.791, 0.965, 20.304], [0.033, 10.174, 19.89], [0.004, 0.922, 18.293], [1.796, 10.365, 23.886], [7.636, 3.332, 17.293], [0.052, 5.077, 21.939], [1.728, 3.723, 20.067], [0.048, 9.072, 23.518], [1.797, 6.484, 22.422], [0.044, 10.326, 21.934], [8.863, 5.829, 16.619], [5.323, 6.231, 20.261], [3.546, 10.321, 21.931], [0.048, 3.82, 23.52], [7.049, 2.347, 22.128], [1.795, 2.67, 23.943], [5.344, 3.692, 19.824], [5.189, 7.5, 18.281], [8.621, 3.658, 19.936], [7.042, 8.476, 18.216], [8.799, 7.921, 23.945], [9.261, 8.576, 16.696], [5.297, 10.362, 23.888], [7.061, 9.995, 19.753], [0.049, 7.603, 22.127], [8.691, 6.208, 20.149], [3.558, 6.159, 18.31], [8.796, 10.363, 23.892], [3.609, 10.144, 19.768], [8.799, 1.235, 22.417], [3.548, 9.07, 23.516], [8.68, 7.212, 18.27], [1.797, 7.924, 23.946], [1.849, 6.211, 20.291], [5.219, 4.136, 16.379], [7.05, 10.32, 21.932], [3.547, 7.596, 22.13], [1.642, 8.965, 19.773], [9.03, 8.9, 19.606], [5.333, 0.854, 20.22], [1.699, 2.282, 18.555], [0.047, 2.354, 22.125], [8.863, 2.178, 18.581], [1.731, 2.39, 16.427], [7.048, 7.597, 22.128], [8.794, 5.112, 23.889], [1.972, 7.405, 18.556], [7.366, 0.716, 18.143], [10.464, 3.514, 18.227], [5.298, 2.67, 23.942], [3.544, 5.069, 21.936], [0.027, 4.888, 19.788], [3.26, 0.876, 18.22], [7.045, 5.071, 21.934], [3.547, 2.347, 22.128], [5.296, 5.112, 23.892], [3.546, 3.819, 23.519], [8.799, 2.671, 23.945], [1.795, 1.236, 22.414], [1.776, 0.995, 20.303], [5.298, 7.922, 23.942], [7.048, 3.818, 23.517], [1.797, 5.113, 23.898], [3.682, 2.562, 14.423], [5.304, 8.914, 19.876], [6.894, 9.532, 16.035], [4.975, 0.456, 15.371], [3.551, 8.75, 18.16], [2.575, 10.463, 16.083], [6.411, 2.333, 14.214], [5.375, 2.121, 18.009], [2.326, 5.232, 15.468], [0.082, 8.079, 15.422], [0.03, 4.301, 15.212], [2.729, 3.074, 11.887], [7.12, 4.877, 16.269], [10.104, 6.68, 12.086], [1.573, 8.041, 16.597], [5.338, 7.65, 16.268], [3.95, 6.641, 14.387], [6.818, 5.855, 18.076]]}, "structure_after_r2SCAN": {"cell_angstrom": [10.5, 10.5, 29.0], "elements": "Si O Si Si Si O O O O Si O O Si O O O O O Si O O Si O O Si Si O Si O Si O O O O Si O O Si O Si O O O Si Si O Si Si Si O Si O O O Si O O O O O O O O Si O O O O O Si O O O Hf Hf Hf Hf Hf Hf O Hf O Hf O O O O O Hf Hf O O O O Hf O O O Hf O O O O O Hf O O O O Hf Hf Hf Hf O O O O O O O O Hf O Hf O O O Hf O O O O Hf O O O O Hf O Hf O O Hf O O O Sr O O Sr O Sr O Te Sr Sr Te O O O Sr O", "tags": "111101100011101111100011001001100010010001111001001111000110010000110111121221211111212122211222211112121211212212112211112112211122112222221222111111111111111111", "positions_angstrom": [[9.619, 8.215, 11.531], [0.374, 9.233, 11.778], [6.705, 8.054, 11.672], [2.298, 7.288, 9.338], [8.864, 7.868, 6.213], [7.965, 1.96, 12.083], [1.544, 6.186, 10.301], [5.533, 2.681, 6.55], [7.373, 4.471, 5.91], [2.384, 2.802, 8.766], [3.032, 9.755, 12.502], [8.762, 3.517, 10.21], [5.465, 5.182, 11.644], [10.433, 10.126, 8.441], [4.703, 10.26, 10.335], [8.761, 1.02, 9.698], [9.369, 8.154, 9.949], [3.671, 2.009, 9.575], [8.078, 7.482, 9.25], [9.747, 3.645, 5.262], [7.304, 3.575, 8.354], [9.928, 2.061, 5.642], [8.176, 8.512, 12.27], [1.99, 7.342, 12.602], [4.35, 5.27, 8.67], [6.373, 3.944, 7.061], [2.532, 8.565, 10.321], [0.784, 9.171, 7.429], [3.167, 4.187, 8.551], [1.063, 6.091, 11.891], [1.094, 4.732, 12.654], [6.188, 0.344, 5.532], [8.029, 0.079, 7.377], [1.421, 7.861, 8.115], [7.379, 3.101, 13.112], [2.064, 2.247, 7.303], [4.922, 0.519, 7.884], [4.913, 1.672, 14.083], [10.311, 8.581, 6.292], [8.949, 4.845, 6.043], [3.718, 6.763, 8.75], [8.382, 3.899, 14.052], [0.331, 9.972, 14.477], [8.529, 4.473, 8.931], [4.976, 1.076, 9.411], [1.906, 10.106, 6.746], [2.13, 1.106, 6.169], [7.884, 2.13, 10.467], [5.07, 1.144, 6.384], [5.334, 5.141, 7.402], [4.533, 10.146, 11.912], [5.604, 9.021, 12.412], [6.328, 1.8, 9.973], [8.073, 5.899, 9.534], [7.746, 10.481, 5.771], [3.649, 1.097, 5.586], [9.071, 6.394, 5.538], [5.235, 5.066, 10.032], [4.084, 5.129, 12.417], [9.815, 1.931, 7.271], [0.899, 1.515, 5.171], [4.798, 1.088, 12.548], [9.45, 4.824, 7.6], [9.256, 0.728, 8.209], [8.181, 7.773, 7.698], [7.981, 8.925, 5.331], [6.241, 6.579, 12.106], [6.477, 4.008, 12.102], [8.751, 1.072, 5.054], [1.934, 8.774, 11.8], [6.796, 8.121, 10.048], [1.268, 2.851, 9.851], [3.186, 3.703, 17.775], [6.925, 9.224, 23.102], [3.152, 3.899, 15.748], [8.675, 6.64, 22.004], [5.172, 1.389, 22.001], [3.472, 4.944, 19.413], [5.173, 6.638, 22.005], [0.034, 6.64, 18.03], [6.822, 4.979, 19.511], [8.675, 1.131, 19.89], [-0.08, 10.343, 19.479], [-0.112, 1.097, 17.877], [1.672, 10.519, 23.472], [7.497, 3.555, 16.963], [-0.072, 5.232, 21.524], [1.611, 3.894, 19.667], [-0.076, 9.227, 23.103], [1.673, 6.639, 22.008], [-0.08, 10.481, 21.519], [8.764, 6.003, 16.252], [5.215, 6.382, 19.854], [3.422, 10.476, 21.517], [-0.076, 3.975, 23.105], [6.925, 2.502, 21.713], [1.671, 2.825, 23.529], [5.24, 3.852, 19.408], [5.099, 7.668, 17.926], [8.529, 3.815, 19.554], [6.944, 8.661, 17.868], [8.675, 8.076, 23.53], [9.139, 8.748, 16.339], [5.173, 10.517, 23.474], [6.95, 10.171, 19.357], [-0.075, 7.757, 21.713], [8.58, 6.367, 19.751], [3.463, 6.32, 17.906], [8.672, 10.518, 23.478], [3.491, 10.298, 19.36], [8.675, 1.389, 22.003], [3.424, 9.225, 23.102], [8.567, 7.384, 17.9], [1.673, 8.079, 23.532], [1.744, 6.381, 19.874], [5.106, 4.38, 15.984], [6.926, 10.475, 21.518], [3.423, 7.751, 21.716], [1.523, 9.135, 19.337], [8.934, 9.062, 19.225], [5.216, 1.021, 19.795], [1.585, 2.45, 18.173], [-0.077, 2.509, 21.71], [8.747, 2.349, 18.178], [1.62, 2.586, 16.041], [6.925, 7.752, 21.714], [8.671, 5.267, 23.475], [1.873, 7.565, 18.138], [7.265, 0.886, 17.735], [10.349, 3.702, 17.808], [5.174, 2.825, 23.527], [3.42, 5.224, 21.522], [-0.076, 5.06, 19.382], [3.125, 1.041, 17.832], [6.921, 5.226, 21.519], [3.423, 2.502, 21.714], [5.172, 5.266, 23.477], [3.422, 3.973, 23.105], [8.675, 2.826, 23.531], [1.671, 1.391, 21.999], [1.644, 1.164, 19.898], [5.174, 8.076, 23.528], [6.924, 3.973, 23.103], [1.673, 5.268, 23.484], [3.647, 2.665, 14.151], [5.189, 9.081, 19.505], [6.844, 9.726, 15.686], [4.82, 0.558, 15.228], [3.457, 8.904, 17.762], [2.393, 10.658, 15.718], [6.393, 2.312, 14.164], [5.261, 2.262, 17.594], [2.219, 5.454, 15.245], [-0.056, 8.29, 15.06], [-0.048, 4.448, 15.105], [2.636, 3.141, 11.829], [7.024, 5.083, 15.888], [10.064, 6.746, 12.03], [1.444, 8.258, 16.205], [5.336, 7.807, 15.931], [3.94, 6.812, 14.238], [6.722, 6.045, 17.698]]}, "run_times": ["melt and quench of 2 cells with the learned potential PET-MAD, 64 runs (162 atoms): 2,706 to 5,179 s each on 4 vCPUs (AMD EPYC, Intel Xeon).", "r²SCAN relaxation, 128 runs (162 atoms): 121 to 1,333 s each on 16 vCPUs (AMD EPYC, Intel Xeon).", "HSE06 single point, 4 runs (162 atoms): 609 to 1,243 s each on 16 vCPUs (AMD EPYC, Intel Xeon)."]}